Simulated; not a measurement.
{"formula": "LaAg3Zn2", "space_group": "Cmcm", "property": "optical response and colour of a metal", "method": {"name": "r²SCAN", "program": "dft", "known_error": "In our tests on 21 metals, its reflectance near 633 nm missed the measured one by 4 percentage points in the median, but by 19 to 28 in copper, TiN and AuAl₂, and in an earlier test by 38 in VN."}, "notes": ["The spectrum is that of independent particles, without local fields or spin–orbit coupling. The free electrons' damping isn't calculated, but taken as 0.1 eV. The transitions between bands are smeared by 0.1 eV, and their lifetimes, which would smooth peaks and dips, are left out.", "A reflectance is a flat surface's at normal incidence, and the colour is that of its mirror reflection in daylight. They and ε are means over polarisations. The film is free-standing and has that mean ε, and the sunlight is AM1.5G. The sphere is far smaller than the wavelength, and a value for a range is a mean over photon energy.", "r²SCAN puts the filled d bands of Ag too high, so any transitions from them begin too low, in a true metal by some tenths of an eV. r²SCAN misplaces the f levels of La, so the transitions from or to them are unreliable.", "The lowest plasmon is taken as the first energy at which ε₁ rises through zero with an ε₂ under 2, or under 5 if that zero is sharp. The strongest peak of energy loss can lie far higher. Over 8 eV ε₁ often grazes zero, so the plasmon can be many eV wide, and another zero could have counted. Its energy hasn't been tested against measurement."], "structure": {"cell": {"a": 10.154, "b": 8.939, "c": 5.331}, "sites": [["La", "4c", 0, 0.1777, 0.25], ["Ag", "4c", 0, 0.5472, 0.25], ["Ag", "8g", 0.1807, 0.7741, 0.25], ["Zn", "8e", 0.2726, 0, 0]], "relaxed_in": "r²SCAN", "starting_structure": "a calculated one from the Alexandria database"}, "values": {"unscreened_plasma_energy_of_free_electrons_eV": 3.62, "least_unscreened_plasma_energy_over_polarisations_eV": 3.28, "polarisation_of_plasmon_and_onset": "along c", "lowest_plasmon_eV": 9.79, "interband_onset_eV": null, "reflectance_percent": {"450 nm": 56, "550 nm": 64, "633 nm": 63, "650 nm": 63}, "permittivity_at_633_nm": {"ε1": -9.0, "ε2": 18}, "interband_ε2": {"0.5 eV": 87, "0.75 eV": 57, "1 eV": 51, "1.25 eV": 30, "1.5 eV": 24, "2 eV": 18, "3 eV": 7.8, "5 eV": 6.2}, "plasmonic_quality_−ε1/ε2_at_633_nm": 0.5, "colour_CIELAB": {"L*": 84, "a*": -3, "b*": 6, "C*": 7}, "sunlight_absorbed_by_an_opaque_piece_percent": 34, "daylight_through_a_10_nm_film_percent": 27, "width_of_hyperbolic_range_eV": 0.0, "absorption_of_a_small_sphere_in_water_um2_per_um3": {"400 to 700 nm": 23, "700 to 1350 nm": 4.6}, "mean_interband_ε2_from_800_to_2500_nm": 47}, "ground_state": {"method": "r²SCAN", "program": "dft", "energy_above_hull_meV_per_atom": 37, "magnetic_order": "none"}, "notes_on_the_results": {"notes": ["The free electrons' plasma energy is 3.62 eV (3.3 along a, 3.5 along b and 4.0 along c). The plasmon is given for light polarised along c, where the crystal conducts best. With the transitions between bands, the lowest plasmon lies at 9.79 eV, where that polarisation's ε₁ rises through zero and ε₂, with the free electrons' part, is 1.2.", "For light polarised along c, the ε₂ of the transitions between bands is already over 1 at 0.3 eV, the lowest energy that is looked at, so no onset is given. A clear window, in which it stays under 1 just above the plasmon, is looked for only where the plasmon lies under 5 eV.", "At 633 nm, depending on the polarisation, it reflects 57% along a, 67% along b and 66% along c, a contrast of 10 points.", "The absorption of a small sphere of it in water has no strong, clear peak between 0.5 and 5 eV, but rises to 81 μm² per μm³ by 5 eV. The sphere's plasmon needs ε₁ near −3.5 and a small ε₂.", "From 0.52 eV to 0.85 eV, ε₁ is negative for one polarisation and positive for another. But to count as hyperbolic it has to be larger in size than ε₂ in both, and no such range is 0.05 eV wide. Within that stretch it comes nearest at 0.60 eV, where ε is 6.2 + 76i along a, −58 + 84i along b and −43 + 77i along c."]}, "run_times": {"this_property": ["r²SCAN single point with independent-particle optics (12 atoms, 250 k-points, 187 bands, k·p interpolation between the k-points): 4.8 min on 4 vCPUs (Intel Xeon)."]}}